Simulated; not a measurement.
{"formula": "C9H17NO2", "space_group": "P-1", "property": "electric field gradients and quadrupole couplings", "method": {"name": "r²SCAN+rVV10", "program": "dft", "known_error": "In our tests on 74 crystals, 83 quadrupole couplings of various elements lay typically 10% from the measured ones, and within 25% four times in five, though small ones can be far off."}, "notes": ["The gradients are for atoms at rest. Vzz is the tensor's principal value of largest size. A coupling is the size of eQVzz/h, for the isotope's tabulated quadrupole moment Q (Stone, IAEA, INDC(NDS)-0833, 2021). A site's number counts its element's sites in the structure's order.", "Our tests had no ²H, and no ¹⁴N in a molecule. Where water or a CH₃, NH₃ or NH₄ group turns, a measured coupling is an average, and can be far smaller.", "The remaining notes are on the crystal's structure and ground state.", "In a crystal of molecules, the gap in r²SCAN+rVV10 was typically 35 to 45% narrower than by G₀W₀ in our tests."], "caution": "Some of these results are doubtful; see the notes after them.", "structure": {"cell": {"a": 5.233, "b": 6.257, "c": 13.526, "alpha": 93.66, "beta": 99.61, "gamma": 106.22}, "sites": [["C", "2i", 0.0471, 0.2635, 0.4231], ["C", "2i", 0.1316, 0.2861, 0.2378], ["C", "2i", 0.1665, 0.4035, 0.3441], ["C", "2i", 0.1623, 0.7964, 0.8209], ["C", "2i", 0.1847, 0.1784, 0.903], ["C", "2i", 0.2642, 0.8141, 0.5961], ["C", "2i", 0.2712, 0.1431, 0.7268], ["C", "2i", 0.2988, 0.0511, 0.8286], ["C", "2i", 0.399, 0.0558, 0.6457], ["H", "2i", 0.0802, 0.5441, 0.3374], ["H", "2i", 0.0417, 0.7771, 0.9618], ["H", "2i", 0.0569, 0.1221, 0.6977], ["H", "2i", 0.1266, 0.1195, 0.4301], ["H", "2i", 0.1232, 0.3672, 0.4962], ["H", "2i", 0.1051, 0.5467, 0.9148], ["H", "2i", 0.2192, 0.1465, 0.2396], ["H", "2i", 0.2489, 0.4072, 0.1952], ["H", "2i", 0.2858, 0.7108, 0.7859], ["H", "2i", 0.3323, 0.7992, 0.5244], ["H", "2i", 0.3387, 0.6969, 0.6409], ["H", "2i", 0.3836, 0.479, 0.3729], ["H", "2i", 0.3696, 0.7752, 0.9649], ["H", "2i", 0.364, 0.3247, 0.7421], ["H", "2i", 0.3936, 0.1651, 0.586], ["H", "2i", 0.3857, 0.9195, 0.3242], ["H", "2i", 0.5145, 0.0813, 0.8604], ["O", "2i", 0.0049, 0.2663, 0.8684], ["O", "2i", 0.2783, 0.1868, 0.9963], ["N", "2i", 0.1714, 0.7217, 0.9238]], "relaxed_in": "r²SCAN+rVV10", "starting_structure": "a measured one from the Crystallography Open Database"}, "values": {"sites": {"C1": {"Vzz_1e21_V_per_m2": -0.43, "asymmetry": 0.6}, "C2": {"Vzz_1e21_V_per_m2": 0.82, "asymmetry": 0.88}, "C3": {"Vzz_1e21_V_per_m2": -0.55, "asymmetry": 0.75}, "C4": {"Vzz_1e21_V_per_m2": 3.21, "asymmetry": 0.19}, "C5": {"Vzz_1e21_V_per_m2": 3.91, "asymmetry": 0.27}, "C6": {"Vzz_1e21_V_per_m2": -0.48, "asymmetry": 0.6}, "C7": {"Vzz_1e21_V_per_m2": 0.6, "asymmetry": 0.9}, "C8": {"Vzz_1e21_V_per_m2": -0.81, "asymmetry": 0.78}, "C9": {"Vzz_1e21_V_per_m2": -0.5, "asymmetry": 0.95}, "H1": {"Vzz_1e21_V_per_m2": 2.68, "asymmetry": 0.02, "isotope": "2H", "quadrupole_coupling_size_MHz": 0.185, "highest_NQR_line_MHz": 0.14}, "H2": {"Vzz_1e21_V_per_m2": 2.7, "asymmetry": 0.05, "isotope": "2H", "quadrupole_coupling_size_MHz": 0.186, "highest_NQR_line_MHz": 0.142}, "H3": {"Vzz_1e21_V_per_m2": 2.78, "asymmetry": 0.03, "isotope": "2H", "quadrupole_coupling_size_MHz": 0.192, "highest_NQR_line_MHz": 0.145}, "H4": {"Vzz_1e21_V_per_m2": 2.73, "asymmetry": 0.02, "isotope": "2H", "quadrupole_coupling_size_MHz": 0.189, "highest_NQR_line_MHz": 0.142}, "H5": {"Vzz_1e21_V_per_m2": 2.75, "asymmetry": 0.02, "isotope": "2H", "quadrupole_coupling_size_MHz": 0.19, "highest_NQR_line_MHz": 0.143}, "H6": {"Vzz_1e21_V_per_m2": 2.31, "asymmetry": 0.02, "isotope": "2H", "quadrupole_coupling_size_MHz": 0.16, "highest_NQR_line_MHz": 0.121}, "H7": {"Vzz_1e21_V_per_m2": 2.71, "asymmetry": 0.03, "isotope": "2H", "quadrupole_coupling_size_MHz": 0.187, "highest_NQR_line_MHz": 0.142}, "H8": {"Vzz_1e21_V_per_m2": 2.71, "asymmetry": 0.07, "isotope": "2H", "quadrupole_coupling_size_MHz": 0.187, "highest_NQR_line_MHz": 0.143}, "H9": {"Vzz_1e21_V_per_m2": 2.68, "asymmetry": 0.06, "isotope": "2H", "quadrupole_coupling_size_MHz": 0.185, "highest_NQR_line_MHz": 0.142}, "H10": {"Vzz_1e21_V_per_m2": 2.74, "asymmetry": 0.03, "isotope": "2H", "quadrupole_coupling_size_MHz": 0.189, "highest_NQR_line_MHz": 0.143}, "H11": {"Vzz_1e21_V_per_m2": 2.77, "asymmetry": 0.01, "isotope": "2H", "quadrupole_coupling_size_MHz": 0.192, "highest_NQR_line_MHz": 0.144}, "H12": {"Vzz_1e21_V_per_m2": 2.77, "asymmetry": 0.03, "isotope": "2H", "quadrupole_coupling_size_MHz": 0.192, "highest_NQR_line_MHz": 0.145}, "H13": {"Vzz_1e21_V_per_m2": 2.4, "asymmetry": 0.05, "isotope": "2H", "quadrupole_coupling_size_MHz": 0.166, "highest_NQR_line_MHz": 0.127}, "H14": {"Vzz_1e21_V_per_m2": 2.77, "asymmetry": 0.05, "isotope": "2H", "quadrupole_coupling_size_MHz": 0.191, "highest_NQR_line_MHz": 0.146}, "H15": {"Vzz_1e21_V_per_m2": 2.76, "asymmetry": 0.04, "isotope": "2H", "quadrupole_coupling_size_MHz": 0.191, "highest_NQR_line_MHz": 0.145}, "H16": {"Vzz_1e21_V_per_m2": 2.73, "asymmetry": 0.02, "isotope": "2H", "quadrupole_coupling_size_MHz": 0.189, "highest_NQR_line_MHz": 0.142}, "H17": {"Vzz_1e21_V_per_m2": 2.57, "asymmetry": 0.01, "isotope": "2H", "quadrupole_coupling_size_MHz": 0.177, "highest_NQR_line_MHz": 0.134}, "O1": {"Vzz_1e21_V_per_m2": -13.6, "asymmetry": 0.37, "isotope": "17O", "quadrupole_coupling_size_MHz": 8.41, "highest_NQR_line_MHz": 2.46}, "O2": {"Vzz_1e21_V_per_m2": -12.4, "asymmetry": 0.55, "isotope": "17O", "quadrupole_coupling_size_MHz": 7.65, "highest_NQR_line_MHz": 2.18}, "N": {"Vzz_1e21_V_per_m2": 2.53, "asymmetry": 0.21, "Vzz_axis": "towards a neighbouring C", "isotope": "14N", "quadrupole_coupling_size_MHz": 1.25, "highest_NQR_line_MHz": 1.01}}}, "ground_state": {"method": "r²SCAN+rVV10", "program": "dft", "energy_above_hull_meV_per_atom": 78, "magnetic_order": "none"}, "notes_on_the_results": {"notes": ["By Löwdin's projections, N's p orbital along the axis of Vzz holds 1.26 electrons, and the two across it 1.42 each on average. These counts move charge from anions to cations, so they compare only between sites with like neighbours, and to about 0.03 electron. In our tests an imbalance of under 0.2 electron followed the gradient poorly.", "Where the asymmetry is near 1, Vzz's sign and axis say little.", "The remaining notes are on the crystal's structure and ground state.", "Its volume ends 6% smaller than in the measured structure from which it began. The calculation leaves out thermal and zero-point expansion."]}, "run_times": {"this_property": ["r²SCAN+rVV10 single point with electric field gradients (58 atoms, 112 k-points): 38 s on 16 vCPUs (Intel Xeon).", "r²SCAN+rVV10 single point (58 atoms, 112 k-points): 39 s on 16 vCPUs (Intel Xeon).", "Together these used 21 vCPU-minutes."]}}